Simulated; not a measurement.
{"formula": "ZrPoS", "space_group": "P3m1", "property": "relaxed structure and formation energy", "method": {"name": "r²SCAN+rVV10", "program": "our DFT code", "known_error": "On layered crystals in our tests, it missed measured formation enthalpies by 0.08 eV per atom and volumes by 1.9% on average."}, "notes": ["A learned potential took the relaxation's first steps, and DFT finished it. No distortion of lower symmetry was looked for, except any that an order of spins or orbitals brings, so the crystal may be unstable against one.", "The values with spin–orbit coupling rest on a further run, with no atom moved. All the others leave it out. In our tests on six compounds, our DFT code and VASP differed by 0.01 eV per atom on average in the coupling's effect on the formation energy.", "The hull is built from a list of measured and predicted phases of these elements, in the same method. Most of those were relaxed by a learned potential and then loosely by DFT, which in a few left the potential's cell as it was.", "In our tests the cohesive energies of 22 transition metals missed by 0.4 eV per atom on average, and a compound carries its elements' errors in proportion.", "Without spin–orbit coupling, which lowers free atoms of Tl, Pb, Bi and Po, the cohesive energy is too high.", "The density takes Po's mass number as 209.", "The states at the Fermi level are averaged over about 0.1 eV.", "Our list of phases has no other structure of this formula, so none was compared.", "Nearly all the compounds of Po from which the hull is built are copies of like elements' compounds, so a missing competing phase is likelier than usual.", "Polonium has no stable isotope, so this crystal is radioactive."], "values": {"formation_energy_eV_per_atom": -1.272, "energy_above_hull_meV_per_atom": 33, "cohesive_energy_eV_per_atom": 5.11, "band_gap_eV": 0.0, "states_at_fermi_level_per_eV_per_atom": 0.26, "unenhanced_sommerfeld_coefficient_mJ_per_K2_per_mol_of_atoms": 0.6, "density_g_per_cm3": 6.6, "volume_Å3_per_atom": 27.85, "magnetic_order": "none", "formation_energy_with_spin_orbit_eV_per_atom": -1.226, "band_gap_with_spin_orbit_eV": 0.0, "states_at_fermi_level_with_spin_orbit_per_eV_per_atom": 0.34, "dimensions_of_bonding": 2, "is_polar": true, "nearest_neighbours_Å": {"Zr–S": 2.56, "Zr–Po": 3.01}, "neighbours": {"Zr": "3 S at 2.56 Å and 3 Po at 3.01 Å", "Po": "3 Zr at 3.01 Å", "S": "3 Zr at 2.56 Å"}, "shortest_distances_of_other_pairs_Å": {"Zr–Zr": 3.86, "Po–Po": 3.86}, "lowest_mixture_of_other_formulas": [{"formula": "Zr2S3", "space_group": "C2/m", "share_of_atoms": 0.556, "formation_energy_eV_per_atom": -1.889, "structure_is_by_analogy": true}, {"formula": "ZrPo2", "space_group": "P-3m1", "share_of_atoms": 0.222, "formation_energy_eV_per_atom": -0.75, "structure_is_by_analogy": true}, {"formula": "ZrPo5", "space_group": "Cmcm", "share_of_atoms": 0.222, "formation_energy_eV_per_atom": -0.4, "structure_is_by_analogy": true}], "energy_above_that_mixture_meV_per_atom": 33}, "structure": {"cell": {"a": 3.855, "c": 6.491}, "sites": [["Zr", "1a", 0, 0, 0], ["Po", "1b", "1/3", "2/3", 0.3114], ["S", "1c", "2/3", "1/3", 0.8058]], "relaxed_in": "r²SCAN+rVV10", "before_relaxation": {"source": "a guess, made by putting other elements into another crystal's structure, with its cell estimated from like compounds, by learned potentials and a fit to DFT's volumes", "space_group": "P3m1", "cell": {"a": 3.886, "c": 6.921}, "sites": [["Zr", "1a", 0, 0, 0], ["Po", "1b", "1/3", "2/3", 0.2918], ["S", "1c", "2/3", "1/3", 0.8184]]}}, "notes_on_the_results": {"notes": ["Through its 3 S, Zr shares corners with 6 Zr (Zr–S–Zr 98°). That count leaves out Po.", "The strongest bonds, judged by their lengths, form layers, and the shortest contact between those is Po–S at 3.90 Å.", "The formation energy is relative to ω-Zr (lower in r²SCAN+rVV10 than its usual form), simple cubic Po and orthorhombic S₈.", "The relaxed crystal is itself among the listed phases, one built by analogy with a form of TiTeS.", "No lower state came from starting with parallel spins.", "It has no gap, as the valence and conduction bands overlap, by at least 0.40 eV.", "With spin–orbit coupling it has no gap, as the valence and conduction bands overlap by at least 0.48 eV. Without it there is none, as they overlap by at least 0.40 eV. The two overlaps come from different k-points, so a change in them needn't all be the coupling's."]}, "run_times": {"relaxation_and_ground_state": ["The learned potential PET-MAD, first guess at the structure, which DFT may not use (3 atoms): 18 s on 4 vCPUs (AMD EPYC).", "Our DFT code, r²SCAN+rVV10 single point, 4 runs (3 atoms): from 12 s (450 k-points, light settings) to 44 s (144 k-points, spin-polarised) on 4 vCPUs (Intel Xeon), summing to 1.8 min.", "Our DFT code, r²SCAN+rVV10 relaxation (3 atoms, 450 k-points, 14 steps): 3.9 min on 4 vCPUs (Intel Xeon).", "Our DFT code, r²SCAN+rVV10 relaxation (3 atoms, 2,890 k-points, 8 steps): 36 s on 16 vCPUs (AMD EPYC).", "Our DFT code, r²SCAN+rVV10 single point with band energies, 2 runs (3 atoms, 600 k-points): 14 s (bands at 33 k-points) and 59 s (bands at 320 k-points) on 4 vCPUs (Intel Xeon).", "Our DFT code, r²SCAN+rVV10 single point with band energies (3 atoms, 600 k-points, bands at 1,005 k-points): 25 s on 16 vCPUs (Intel Xeon).", "Our DFT code, r²SCAN+rVV10 single point with density of states (3 atoms, 2,025 k-points): 70 s on 4 vCPUs (Intel Xeon).", "Our DFT code, r²SCAN+rVV10+SOC single point with density of states (3 atoms, 2,025 k-points): 51 s on 16 vCPUs (Intel Xeon).", "Our DFT code, r²SCAN+rVV10+SOC single point with band energies (3 atoms, 2,025 k-points, bands at 9 k-points): 15 s on 16 vCPUs (AMD EPYC).", "Together these used 67 vCPU-minutes."]}}